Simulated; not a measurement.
{"formula": "Sr2ZnBiP", "space_group": "P2_1/m", "property": "point defect", "of": {"defect": "C on P's site"}, "method": {"name": "r²SCAN+rVV10 supercell at one k-point, searched from several starting structures in PBEsol, corrected for its size, and set against HSE06's band edges", "program": "VASP 6.6.1, with our DFT code for the band edges and the permittivity, and pydefect 0.10.1 for the correction", "known_error": "Twenty-four acceptors' levels were 0.26 eV from measured ones on average, and mostly too deep; formation energies were 0.5 eV off for Schottky and Frenkel pairs, nearly all in halides, and a like calculation of neutral oxygen vacancies was 0.8 eV off."}, "notes": ["Charges from +3 to −1 were calculated, in a supercell of 50 atoms whose images lie 11.2 Å apart. There, at one mean-value k-point, away from Γ, VASP relaxed 18 defect structures with PBEsol, and then, with r²SCAN+rVV10, the best at each charge that the defect held. A relaxation stops, often at its first step in the second functional, once it is predicted to gain under 4 meV more in the first or 8 meV in the second, and that gain is counted. One that runs out of steps may have up to 50 meV left. The size correction (after Kumagai and Oba) uses a static permittivity of 13 to 20 by axis.", "Only the nearest neighbours are listed, so longer bonds may be left out.", "The remaining notes are on the crystal's structure and ground state.", "Without spin–orbit coupling, the gap in r²SCAN+rVV10 of a compound of Pb, Bi or Po can be far wider than the real one, as it is in PbTe and Bi₂Te₃.", "With spin–orbit coupling a gap in r²SCAN+rVV10 is usually too narrow, so it needn't be nearer the real one than the gap without."], "caution": "Some of these results are doubtful; see the notes after them.", "structure": {"cell": {"a": 7.585, "b": 4.484, "c": 9.378, "beta": 106.74}, "sites": [["Sr", "2e", 0.1946, 0.25, 0.3932], ["Sr", "2e", 0.2259, 0.25, 0.9733], ["Zn", "2e", 0.5191, 0.25, 0.74], ["Bi", "2e", 0.6938, 0.25, 0.3014], ["P", "2e", 0.8286, 0.25, 0.8235]], "relaxed_in": "r²SCAN+rVV10", "starting_structure": "a calculated one from the Alexandria database"}, "values": {"host_band_gap_eV": 0.84, "stable_charges": [0, -1], "transition_levels": [{"charges": "0/-1", "above_valence_band_eV": 0.16, "below_conduction_band_eV": 0.68}], "formation_energy_with_fermi_level_at_valence_band_top_eV": {"0": 2.81, "-1": 2.97}, "formation_energy_with_fermi_level_in_mid_gap_eV": 2.55, "growth_for_these_energies": {"favours_the_defect": "most", "chemical_potentials_from_elements_at_0_K_eV": {"C": 0.0, "P": -1.21}, "in_equilibrium_with": ["elemental C", "solid Sr₄Zn₅₁ from the Materials Project", "solid Sr₂ZnP₂ from Alexandria", "solid SrZn₂P₂ from the Materials Project"]}, "unpaired_electrons": {"0": 1, "-1": 0}, "capture_of_a_carrier": {"charge_before": 0, "captures": "electron", "zero_phonon_line_eV": 0.68, "relaxation_energy_eV": 0.31, "mean_phonon_energy_meV": 21, "huang_rhys_factor": 14.4, "classical_barrier_to_nonradiative_capture_eV": 0.11, "emission_peak_if_radiative_eV": 0.37, "emission_width_at_300_K_eV": 0.31}}, "ground_state": {"method": "r²SCAN+rVV10", "program": "our DFT code", "energy_above_hull_meV_per_atom": 3, "magnetic_order": "none"}, "notes_on_the_results": {"notes": ["Aligned by the mean electrostatic potential, HSE06's valence-band top lies 0.18 eV below r²SCAN+rVV10's, and its conduction-band bottom 0.12 eV above r²SCAN+rVV10's, whose gap is 0.54 eV with the supercell's settings. These values leave out spin–orbit coupling, which narrows the ground state's gap by 0.14 eV. Unless it is said below, a deep level stays put while those edges move, so its depth changes by that edge's shift.", "At a charge of −1, it has 1 Zn at 1.92 Å and 5 Sr at 2.61 to 2.85 Å, where P had 1 Zn at 2.25 Å and 5 Sr at 2.94 to 3.05 Å. At a charge of 0, with one unpaired electron and 62% of the atoms' spin on one C, it has 1 Zn at 1.91 Å and 5 Sr at 2.74 to 2.98 Å, where P had 1 Zn at 2.25 Å and 5 Sr at 2.94 to 3.05 Å.", "These energies put the crystal 3 meV per atom above its competing phases of other formulas, which is within the functional's error, so it is taken as level with them, which narrows the chemical potentials' range or fixes them.", "At a charge of 0 the defect can capture an electron from the conduction-band bottom, which frees 0.68 eV. The atoms then move, by 2.9 amu^½ Å in mass-weighted distance, and give 0.31 eV to phonons, so the emission peaks at 0.37 eV. Of that relaxation, 0.09 eV is the correction for the cell's size, mostly for the ions' polarisation beyond it. The motion and its forces are only those within the cell. By the forces that set off that motion, the phonons' mean energy is 21 meV, and so the Huang–Rhys factor is 14. That makes the band 0.19 eV wide at half its height in the cold, and 0.31 eV at 300 K. The two states' parabolas cross 0.11 eV up, which is the classical barrier to capture without light. Any error in HSE06's gap passes into these energies. Stiff modes rule the phonons' mean energy, so the Huang–Rhys factor is a lower bound. In our tests in GaN, this method's emission peaks were 0.15 to 0.9 eV too low.", "These numbers aren't settled, and are only for information. With the Fermi level at the valence-band top, the formation energy came out at 4.87 eV at a charge of +3.", "With the Fermi level at the valence-band top, the formation energy is 4.08 eV at a charge of +2 and 4.01 eV at +1. By these runs those charges are never stable, and in a larger cell the defect may not keep them."]}, "run_times": {"this_property": ["Our DFT code, r²SCAN single point, 2 runs (10 atoms): 10 s (36 k-points) and 22 s (120 k-points) on 4 vCPUs (AMD EPYC).", "Our DFT code, r²SCAN single point with band energies (10 atoms, 72 k-points, bands at 134 k-points): 13 s on 16 vCPUs (AMD EPYC).", "Our DFT code, r²SCAN single point with band energies, 2 runs (10 atoms, 72 k-points): 16 s (bands at 16 k-points) and 16 s (bands at 15 k-points) on 4 vCPUs (AMD EPYC).", "Our DFT code, HSE06 single point with band energies (10 atoms, 50 k-points, bands at 1 k-point): 1.7 min on 16 vCPUs (AMD EPYC).", "Our DFT code, r²SCAN single point with band energies (10 atoms, 72 k-points, bands at 4 k-points): 19 s on 4 vCPUs (Intel Xeon).", "Our DFT code, r²SCAN DFPT Γ-point phonons, permittivity and Born charges with their ground state (10 atoms, 120 k-points, further k-points of its own for the field's response): 1.9 min on 16 vCPUs (AMD EPYC).", "pydefect, finite-size charge corrections, 26 runs: 2 to 4 s each on 4 vCPUs, summing to 66 s.", "Its runs, timed or not, include those on the perfect crystal, and any on an element, but not those behind its hull of competing phases."]}}